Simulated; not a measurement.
{"formula": "K2LiSbO4", "space_group": "I-4", "property": "relaxed structure and formation energy", "method": {"name": "r²SCAN", "program": "dft", "known_error": "On oxides and halides in our tests, it missed measured formation enthalpies by 0.07 eV per atom and volumes by 1% on average. Its competing phases and elements may have used any of our builds. Put on one zero, their energies agreed within 0.13 meV per atom in nine of ten, but about one magnetic run in fifty ended in another state."}, "notes": ["A learned potential took the relaxation's first steps, and DFT finished it. No distortion of lower symmetry was looked for, except any that an order of spins or orbitals brings, so the crystal may be unstable against one.", "The values with spin–orbit coupling rest on a further run, with no atom moved. All the others leave it out.", "The hull is built from a list of measured and predicted phases of these elements, in the same method. Most of those were relaxed by a learned potential and then loosely by DFT, which in a few left the potential's cell as it was.", "A label such as K1 counts that element's sites, in the structure's order.", "The formation energy is relative to bcc K, bcc Li, rhombohedral Sb and O₂ molecules.", "Our list of phases has no other structure of this formula, so none was compared.", "The gap in r²SCAN is typically 20 to 30% too narrow, by our tests."], "values": {"formation_energy_eV_per_atom": -1.794, "energy_above_hull_meV_per_atom": 41, "cohesive_energy_eV_per_atom": 3.94, "band_gap_eV": 3.6, "gap_is_direct": true, "least_direct_gap_eV": 3.6, "density_g_per_cm3": 3.47, "volume_Å3_per_atom": 16.22, "magnetic_order": "none", "formation_energy_with_spin_orbit_eV_per_atom": -1.79, "band_gap_with_spin_orbit_eV": 3.6, "least_direct_gap_with_spin_orbit_eV": 3.61, "dimensions_of_bonding": 3, "is_polar": false, "nearest_neighbours_Å": {"Sb–O": 1.89, "Li–O": 1.99, "K–O": 2.64}, "neighbours": {"K1": "8 O (4 at 2.64 and 4 at 3.41 Å) [4 more O at 4.09 Å]", "K2": "8 O (4 at 2.82 and 4 at 3.18 Å)", "Li": "4 O at 1.99 Å [LiO₄, with angles of 101 and 128°]", "Sb": "4 O at 1.89 Å [SbO₄ tetrahedron, angles 107 to 115°]", "O": "1 Sb at 1.89 Å, 1 Li at 1.99 Å and 4 K (2 at 2.64 to 2.82 and 2 at 3.18 to 3.41 Å)"}, "shortest_distances_of_other_pairs_Å": {"K–K": 3.49, "K–Li": 3.49, "K–Sb": 3.49, "Li–Sb": 3.49}, "lowest_mixture_of_other_formulas": [{"formula": "K3SbO4", "space_group": "P-1", "share_of_atoms": 0.667, "formation_energy_eV_per_atom": -1.741, "structure_is_by_analogy": true}, {"formula": "Li3SbO4", "space_group": "P2/c", "share_of_atoms": 0.333, "formation_energy_eV_per_atom": -2.022, "structure_is_from": "the Materials Project"}], "energy_above_that_mixture_meV_per_atom": 41}, "structure": {"cell": {"a": 5.862, "c": 7.554}, "sites": [["K", "2a", 0, 0, 0], ["K", "2c", 0, 0.5, 0.25], ["Li", "2b", 0, 0, 0.5], ["Sb", "2d", 0, 0.5, 0.75], ["O", "8g", 0.1419, 0.2695, 0.6149]], "relaxed_in": "r²SCAN", "before_relaxation": {"source": "a calculated one from the Alexandria database", "space_group": "I-4", "cell": {"a": 5.91, "c": 7.901}, "sites": [["K", "2a", 0, 0, 0], ["K", "2c", 0, 0.5, 0.25], ["Li", "2b", 0, 0, 0.5], ["Sb", "2d", 0, 0.5, 0.75], ["O", "8g", 0.1431, 0.2688, 0.6181]]}}, "notes_on_the_results": {"notes": ["Through its 4 O, Li shares corners with 4 Sb. Through its 4 O, Sb shares corners with 4 Li. That count leaves out K.", "No moments survive from a start with parallel spins.", "The band gap is direct, at Γ. The valence bands are as high at a point near k = (0.17, 0.08, 0), to within 0.01 eV. Here k is in the reciprocal axes of the conventional cell."]}, "run_times": {"relaxation_and_ground_state": ["The learned potential PET-MAD, first guess at the structure, which DFT may not use (8 atoms): 14 s on 4 vCPUs (AMD EPYC).", "r²SCAN single point, 3 runs (8 atoms): from 6 s (4×4×4 k-mesh) to 11 s (7×7×7 k-mesh) on 4 vCPUs (Intel Xeon), summing to 26 s.", "r²SCAN relaxation (8 atoms, 4×4×4 k-mesh, 6 steps): 9 s on 4 vCPUs (Intel Xeon).", "r²SCAN single point with band energies, 2 runs (8 atoms, 4×4×4 k-mesh): 8 s (bands at 29 k-points) and 13 s (bands at 74 k-points) on 4 vCPUs (Intel Xeon).", "r²SCAN+SOC single point with band energies (8 atoms, 4×4×4 k-mesh, bands at 11 k-points): 15 s on 4 vCPUs (Intel Xeon).", "Together these used 5.7 vCPU-minutes."]}}